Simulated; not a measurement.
{"formula": "BiMnO3", "space_group": "P2_1/c", "property": "electric field gradients and quadrupole couplings", "method": {"name": "r²SCAN+U (U = 1.7 eV on Mn)", "program": "dft", "known_error": "In our tests on 74 crystals, none a known magnet or with a U, 83 quadrupole couplings lay typically 10% from the measured ones, but small ones can be far off, and in four salts with nearly degenerate d orbitals Fe's Mössbauer splittings were mostly 1.6 to 3 times too large."}, "notes": ["The gradients are for atoms at rest. Vzz is the tensor's principal value of largest size. A coupling is the size of eQVzz/h, for the isotope's tabulated quadrupole moment Q (Stone, IAEA, INDC(NDS)-0833, 2021, and for Bi arXiv:2503.19488). A site's number counts its element's sites in the structure's order. The gradients are calculated with harder PAW data than usual, which can change the gradients at elements other than Bi by about a tenth.", "Spin–orbit coupling is left out, which can move the gradients at and beside Bi. In our tests it moved some heavy elements' by next to nothing, and Bi's in Bi₂Se₃ by over half.", "The gradients are those of the magnetic state, whose order, uneven filling of the orbitals or slight distortion can give a site a gradient or an asymmetry that the structure's symmetry forbids. Where it makes a site's atoms differ, the largest is given. An NQR line leaves out the hyperfine field of that order, which would split it.", "The remaining notes are on the crystal's structure and ground state.", "In our tests on oxides, the gap in r²SCAN with a U missed measured ones by 0.5 eV on average, and was about as often too wide as too narrow.", "r²SCAN+U can choose the wrong magnetic order, or give one to a crystal that really has none."], "caution": "Some of these results are doubtful; see the notes after them.", "structure": {"cell": {"a": 9.684, "b": 5.521, "c": 9.898, "beta": 111.13}, "sites": [["Bi", "4e", 0.1133, 0.0328, 0.3755], ["Bi", "4e", 0.3775, 0.0247, 0.1412], ["Mn", "2a", 0, 0, 0], ["Mn", "2d", 0.5, 0, 0.5], ["Mn", "4e", 0.253, 0.0218, 0.7416], ["O", "4e", 0.1016, 0.6706, 0.106], ["O", "4e", 0.1315, 0.0663, 0.8915], ["O", "4e", 0.1426, 0.1766, 0.1617], ["O", "4e", 0.3369, 0.0584, 0.5608], ["O", "4e", 0.39, 0.7367, 0.3289], ["O", "4e", 0.4173, 0.2452, 0.3404]], "relaxed_in": "r²SCAN+U (U = 1.7 eV on Mn)", "starting_structure": "a calculated one from the Materials Project"}, "values": {"sites": {"Bi1": {"Vzz_1e21_V_per_m2": -31.3, "asymmetry": 0.58, "Vzz_axis": "towards a neighbouring O", "isotope": "209Bi", "quadrupole_coupling_size_MHz": 319, "highest_NQR_line_MHz": 51.7}, "Bi2": {"Vzz_1e21_V_per_m2": -26.6, "asymmetry": 0.48, "Vzz_axis": "towards a neighbouring O", "isotope": "209Bi", "quadrupole_coupling_size_MHz": 272, "highest_NQR_line_MHz": 44.4}, "Mn1": {"Vzz_1e21_V_per_m2": 2.34, "asymmetry": 0.97, "isotope": "55Mn", "quadrupole_coupling_size_MHz": 18.6, "highest_NQR_line_MHz": 4.95}, "Mn2": {"Vzz_1e21_V_per_m2": -1.2, "asymmetry": 0.72, "isotope": "55Mn", "quadrupole_coupling_size_MHz": 9.58, "highest_NQR_line_MHz": 2.65}, "Mn3": {"Vzz_1e21_V_per_m2": 1.19, "asymmetry": 0.66, "isotope": "55Mn", "quadrupole_coupling_size_MHz": 9.46, "highest_NQR_line_MHz": 2.65}, "O1": {"Vzz_1e21_V_per_m2": -5.08, "asymmetry": 0.88, "isotope": "17O", "quadrupole_coupling_size_MHz": 3.14, "highest_NQR_line_MHz": 0.848}, "O2": {"Vzz_1e21_V_per_m2": -5.86, "asymmetry": 0.26, "isotope": "17O", "quadrupole_coupling_size_MHz": 3.63, "highest_NQR_line_MHz": 1.07}, "O3": {"Vzz_1e21_V_per_m2": 4.44, "asymmetry": 0.35, "isotope": "17O", "quadrupole_coupling_size_MHz": 2.75, "highest_NQR_line_MHz": 0.806}, "O4": {"Vzz_1e21_V_per_m2": -4.07, "asymmetry": 0.9, "isotope": "17O", "quadrupole_coupling_size_MHz": 2.52, "highest_NQR_line_MHz": 0.678}, "O5": {"Vzz_1e21_V_per_m2": 3.34, "asymmetry": 0.58, "isotope": "17O", "quadrupole_coupling_size_MHz": 2.07, "highest_NQR_line_MHz": 0.587}, "O6": {"Vzz_1e21_V_per_m2": -5.1, "asymmetry": 0.25, "isotope": "17O", "quadrupole_coupling_size_MHz": 3.15, "highest_NQR_line_MHz": 0.935}}}, "ground_state": {"method": "r²SCAN+U", "program": "dft", "energy_above_hull_meV_per_atom": 22, "magnetic_order": "ferromagnetic"}, "notes_on_the_results": {"notes": ["By Löwdin's projections, Bi1's p orbital along the axis of Vzz holds 0.62 electrons, and the two across it 0.54 each on average; Bi2's p orbital along the axis of Vzz holds 0.59 electrons, and the two across it 0.53 each on average. These counts move charge from anions to cations, so they compare only between sites with like neighbours, and to about 0.03 electron. In our tests an imbalance of under 0.2 electron followed the gradient poorly.", "Where the asymmetry is near 1, Vzz's sign and axis say little.", "The remaining notes are on the crystal's structure and ground state.", "The electrons with a U may settle in several states, and this is the lowest that a search found in this cell.", "The ground state's band edges weren't searched for again with spin–orbit coupling, so its gap with that may be too wide."]}, "run_times": {"this_property": ["r²SCAN+U single point with electric field gradients (40 atoms, 96 k-points, spin-polarised, 800 eV cutoff): 5.2 min on 16 vCPUs (AMD EPYC).", "r²SCAN+U single point (40 atoms, 96 k-points, spin-polarised): 2.3 min on 16 vCPUs (AMD EPYC).", "Together these used 2.0 vCPU-hours."]}}